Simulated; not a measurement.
{"material": "amorphous Y₀.₈Ti₀.₂O₁.₆ on InAlAs₂", "family": "amorphous insulators on silicon, germanium and other cubic channels", "design": {"channel": "InAlAs2", "host": "Y", "guest": "Ti", "share": 0.2, "nitrogen": 0}, "what": "one periodic stack of amorphous Y₀.₈Ti₀.₂O₁.₆ and InAlAs₂(001), with two interfaces", "formula": "Al24In24Ti11Y44As40O100", "method": "A stack is periodic, with two abrupt interfaces on InAlAs₂(001), and has no native oxide, interlayer, hydrogen or fixed charge. Both of the channel's faces end in Al and In. The insulator has just enough extra anions to take the electrons of the faces' cut bonds. The channel is an unstrained, ordered cell of eight atoms, and not a random alloy. The insulator was melted and quenched between the faces by the learned potential PET-MAD, with every mass set to 25 u, under restraints that keep the channel whole, its back bonds free of anions, the anions apart and the film unpolarised. Then r²SCAN relaxed it for up to about eight steps at one k-point, with the channel's inner planes held, and lined up the two sides by the potentials at their atoms. The insulator's edges are medians over 6 cells of the glass alone, which PET-MAD quenched and r²SCAN relaxed. They are from PBE0 with 1/ε∞ of exact exchange, in one snapshot of PET-MAD's zero-point and 300 K vibrations. The channel's edges are HSE06's at r²SCAN's lattice, with the valence edge raised as spin–orbit coupling raises r²SCAN's. The code is our DFT code, but for the channel's lattice and spin–orbit shift and the glass's ε∞, which are VASP's.", "check_against_measurements": {"summary": "This method failed its check, against internal photoemission from one group on 12 channels and photoemission from seven groups on silicon. Between channels, a change in the insulator's conduction edge over the channel's valence edge was 0.68 eV off (root mean square), where 0.5 was allowed and predicting no change gives 0.70. A change of insulator was 0.69 eV off for electrons, against 0.64, and 0.87 for holes, against 0.92. Without silica, both were about twice as far off as predicting no change. Against internal photoemission, the conduction edges of insulators other than silica lay 0.5 eV too low on silicon, on average, and 0.5 eV too high on germanium. Barriers for holes were 0.7 eV too high on average, and Al₂O₃'s and HfO₂'s on silicon 0.9 to 2.3 eV too high. Nine of the alloy channels weren't compared, SiGe among them. The channel's gap, which the barrier for electrons subtracts, is unchecked, as are the density, the permittivity and the bonds.", "properties": {}}, "caveats": ["The potential feels no long-range field, and it sets where the ions near the interface end up, and so the interface's dipole. Melting eight pairs again in r²SCAN moved their mean barriers by up to 0.7 eV, and the standard errors leave that out.", "A stack has a gap if r²SCAN gives it over 0.3 eV at its one k-point. The others are averaged in, and the mean is unsound if they are the majority.", "By our own rule, a cell is partly crystallised if its cations' strongest Bragg peak is over half a perfect crystal's. Glassy ones have 0.15 to 0.4 of it, and some lie between.", "The hybrid's gaps of these glasses can miss those of real films by about 2 eV either way. Silica's is 9.9 eV against a measured 8.9 (Afanas'ev and Stesmans, 2000)."], "this_stack": {"electron_barrier_ev": 1.56, "hole_barrier_ev": 2.588, "r2scan_gap_at_one_k_point_ev": 1.803}, "mean_of_all_stacks": {"electron_barrier_ev": 1.624, "hole_barrier_ev": 2.523, "percent_with_a_gap": 100.0}, "partly_crystallised": false, "strongest_bragg_peak_of_the_cations": 0.189, "mean_atom_of_the_channel_faces": {"bonds_to_insulator_anions": 2.062, "bonds_to_insulator_cations": 0.062, "bonds_along_the_face": 0.0, "share_with_under_four_bonds": 0.125}, "largest_force_left_ev_angstrom": 0.064, "quench_ps": 13.8, "structure_from_learned_potential": {"lattice_angstrom": [[11.771, 0.0, 0.0], [0.0, 11.771, 0.0], [0.0, 0.0, 33.253]], "sites_fractional": [["Al", 0.9874, 0.9506, 0.4684], ["In", 0.2947, 0.2905, 0.4396], ["Al", 0.9779, 0.4832, 0.4439], ["In", 0.2942, 0.7663, 0.4351], ["Al", 0.5005, 0.9876, 0.4527], ["In", 0.7788, 0.2609, 0.4425], ["Al", 0.4974, 0.508, 0.4359], ["In", 0.7377, 0.7111, 0.4453], ["As", 0.1132, 0.3708, 0.4], ["As", 0.3973, 0.123, 0.4031], ["As", 0.1154, 0.8766, 0.4057], ["As", 0.3957, 0.6278, 0.3882], ["As", 0.6177, 0.3676, 0.4], ["As", 0.9015, 0.1135, 0.4048], ["As", 0.6175, 0.8688, 0.4041], ["As", 0.8874, 0.6208, 0.3968], ["Al", 0.9983, 0.2448, 0.3558], ["In", 0.2489, 0.0028, 0.3576], ["Al", 0.0044, 0.7543, 0.3558], ["In", 0.2429, 0.4969, 0.3533], ["Al", 0.503, 0.2479, 0.3548], ["In", 0.7543, 0.0031, 0.3581], ["Al", 0.5104, 0.7601, 0.3518], ["In", 0.7474, 0.4964, 0.354], ["As", 0.1142, 0.125, 0.3097], ["As", 0.3858, 0.375, 0.3097], ["As", 0.1142, 0.625, 0.3097], ["As", 0.3858, 0.875, 0.3097], ["As", 0.6142, 0.125, 0.3097], ["As", 0.8858, 0.375, 0.3097], ["As", 0.6142, 0.625, 0.3097], ["As", 0.8858, 0.875, 0.3097], ["Al", 0.0, 0.0, 0.2655], ["In", 0.25, 0.25, 0.2655], ["Al", 0.0, 0.5, 0.2655], ["In", 0.25, 0.75, 0.2655], ["Al", 0.5, 0.0, 0.2655], ["In", 0.75, 0.25, 0.2655], ["Al", 0.5, 0.5, 0.2655], ["In", 0.75, 0.75, 0.2655], ["As", 0.1142, 0.375, 0.2212], ["As", 0.3858, 0.125, 0.2212], ["As", 0.1142, 0.875, 0.2212], ["As", 0.3858, 0.625, 0.2212], ["As", 0.6142, 0.375, 0.2212], ["As", 0.8858, 0.125, 0.2212], ["As", 0.6142, 0.875, 0.2212], ["As", 0.8858, 0.625, 0.2212], ["Al", 0.0, 0.25, 0.177], ["In", 0.25, 0.0, 0.177], ["Al", 0.0, 0.75, 0.177], ["In", 0.25, 0.5, 0.177], ["Al", 0.5, 0.25, 0.177], ["In", 0.75, 0.0, 0.177], ["Al", 0.5, 0.75, 0.177], ["In", 0.75, 0.5, 0.177], ["As", 0.1142, 0.125, 0.1327], ["As", 0.3858, 0.375, 0.1327], ["As", 0.1142, 0.625, 0.1327], ["As", 0.3858, 0.875, 0.1327], ["As", 0.6142, 0.125, 0.1327], ["As", 0.8858, 0.375, 0.1327], ["As", 0.6142, 0.625, 0.1327], ["As", 0.8858, 0.875, 0.1327], ["Al", 0.9915, 0.0103, 0.0875], ["In", 0.2443, 0.2535, 0.0883], ["Al", 0.0051, 0.4971, 0.087], ["In", 0.2466, 0.748, 0.0874], ["Al", 0.5024, 0.0022, 0.0893], ["In", 0.7515, 0.2482, 0.0894], ["Al", 0.5016, 0.504, 0.0891], ["In", 0.7526, 0.75, 0.0858], ["As", 0.1156, 0.3727, 0.0397], ["As", 0.3923, 0.1362, 0.0463], ["As", 0.0999, 0.879, 0.0436], ["As", 0.3923, 0.6289, 0.0431], ["As", 0.6167, 0.3769, 0.0472], ["As", 0.8865, 0.1403, 0.0405], ["As", 0.6214, 0.8921, 0.0431], ["As", 0.8957, 0.6231, 0.042], ["Al", 0.9862, 0.2701, 0.9878], ["In", 0.2751, 0.978, 0.0148], ["Al", 0.9804, 0.7692, 0.9938], ["In", 0.2872, 0.4698, 0.0026], ["Al", 0.5041, 0.2641, 0.9989], ["In", 0.7282, 0.0455, 0.9961], ["Al", 0.4845, 0.7832, 0.0025], ["In", 0.7766, 0.4673, 0.0038], ["O", 0.0606, 0.5657, 0.477], ["O", 0.1727, 0.5412, 0.558], ["O", 0.4101, 0.3571, 0.9754], ["O", 0.4029, 0.9215, 0.6363], ["O", 0.1557, 0.636, 0.6391], ["O", 0.5935, 0.0424, 0.4894], ["Y", 0.2324, 0.5054, 0.4967], ["O", 0.7555, 0.6148, 0.6247], ["O", 0.3207, 0.1338, 0.8232], ["Y", 0.2721, 0.8669, 0.5235], ["O", 0.2644, 0.0497, 0.7412], ["O", 0.8892, 0.6231, 0.9129], ["O", 0.9539, 0.5734, 0.6732], ["O", 0.7095, 0.073, 0.6803], ["O", 0.835, 0.9612, 0.8497], ["O", 0.7043, 0.5183, 0.9503], ["O", 0.4705, 0.4169, 0.7264], ["Y", 0.0842, 0.0193, 0.7162], ["O", 0.418, 0.8104, 0.5627], ["Y", 0.4109, 0.5323, 0.6758], ["O", 0.8704, 0.8511, 0.4663], ["O", 0.5378, 0.4154, 0.6343], ["O", 0.0311, 0.1759, 0.9523], ["Y", 0.8963, 0.7823, 0.8709], ["O", 0.4903, 0.797, 0.8552], ["O", 0.9566, 0.6475, 0.5717], ["Y", 0.2352, 0.4134, 0.6025], ["O", 0.4694, 0.1078, 0.567], ["O", 0.1748, 0.7823, 0.5744], ["O", 0.0009, 0.4269, 0.8806], ["Y", 0.764, 0.7196, 0.5714], ["Ti", 0.6324, 0.4408, 0.717], ["Y", 0.8097, 0.4379, 0.9029], ["Ti", 0.6399, 0.0022, 0.723], ["O", 0.1814, 0.089, 0.6624], ["O", 0.6728, 0.4429, 0.7663], ["O", 0.3958, 0.5715, 0.6081], ["O", 0.9178, 0.4621, 0.7744], ["O", 0.2964, 0.2825, 0.7564], ["Y", 0.6848, 0.3275, 0.8186], ["Y", 0.2301, 0.7068, 0.7411], ["Y", 0.4332, 0.2381, 0.71], ["O", 0.4685, 0.2498, 0.8929], ["O", 0.3745, 0.8114, 0.761], ["Ti", 0.8899, 0.542, 0.7244], ["O", 0.3807, 0.8754, 0.9823], ["O", 0.5988, 0.1736, 0.9754], ["O", 0.7857, 0.067, 0.9385], ["Y", 0.3583, 0.457, 0.7791], ["O", 0.2127, 0.2327, 0.5935], ["O", 0.7953, 0.6561, 0.7308], ["O", 0.2268, 0.3308, 0.8766], ["O", 0.5553, 0.7488, 0.9585], ["O", 0.7983, 0.2715, 0.6304], ["O", 0.2283, 0.0248, 0.5543], ["Y", 0.0562, 0.5452, 0.9292], ["Y", 0.032, 0.959, 0.5629], ["O", 0.2807, 0.3985, 0.6638], ["O", 0.1536, 0.8459, 0.7039], ["Y", 0.8433, 0.9806, 0.6404], ["O", 0.934, 0.0468, 0.5057], ["O", 0.8565, 0.8181, 0.9736], ["O", 0.7919, 0.6423, 0.5051], ["O", 0.6362, 0.8258, 0.5349], ["Y", 0.8638, 0.4622, 0.6255], ["O", 0.6252, 0.2823, 0.699], ["O", 0.8512, 0.8436, 0.6908], ["O", 0.3682, 0.7225, 0.6844], ["Y", 0.0576, 0.2036, 0.6357], ["Ti", 0.0877, 0.3119, 0.8585], ["O", 0.4269, 0.5641, 0.8793], ["Y", 0.3036, 0.2077, 0.5357], ["O", 0.5865, 0.5616, 0.5519], ["O", 0.2123, 0.3143, 0.4953], ["O", 0.2753, 0.537, 0.7255], ["O", 0.8367, 0.408, 0.5614], ["O", 0.8608, 0.4119, 0.4644], ["O", 0.1049, 0.6741, 0.879], ["O", 0.0518, 0.3939, 0.6299], ["O", 0.706, 0.4851, 0.8521], ["Y", 0.3805, 0.9189, 0.7069], ["O", 0.0884, 0.7219, 0.9604], ["Y", 0.7347, 0.7034, 0.9452], ["Ti", 0.4547, 0.2051, 0.8406], ["Ti", 0.1029, 0.6495, 0.5865], ["O", 0.7588, 0.271, 0.8788], ["O", 0.466, 0.6028, 0.7988], ["Ti", 0.5711, 0.1791, 0.5264], ["O", 0.2296, 0.4976, 0.9448], ["O", 0.0088, 0.1735, 0.8554], ["O", 0.5861, 0.5946, 0.4656], ["Y", 0.3371, 0.6923, 0.846], ["Y", 0.5336, 0.7162, 0.7537], ["O", 0.0848, 0.8706, 0.501], ["O", 0.6948, 0.8535, 0.6198], ["O", 0.9726, 0.9455, 0.7649], ["Y", 0.3136, 0.0812, 0.6182], ["O", 0.9532, 0.1085, 0.5926], ["Y", 0.3677, 0.4108, 0.9095], ["O", 0.0971, 0.3725, 0.8064], ["O", 0.9968, 0.884, 0.6252], ["O", 0.793, 0.4352, 0.6955], ["O", 0.2831, 0.8186, 0.898], ["Y", 0.0417, 0.574, 0.8083], ["O", 0.2225, 0.6124, 0.8021], ["O", 0.9452, 0.1088, 0.6811], ["Y", 0.826, 0.2203, 0.5624], ["O", 0.7291, 0.991, 0.7688], ["O", 0.3768, 0.3869, 0.5592], ["Y", 0.837, 0.8161, 0.7646], ["Y", 0.9467, 0.0732, 0.9089], ["Y", 0.6445, 0.9233, 0.8401], ["O", 0.4582, 0.2271, 0.4976], ["O", 0.5992, 0.3144, 0.5648], ["Y", 0.5539, 0.9347, 0.5842], ["Ti", 0.9888, 0.3176, 0.7671], ["Y", 0.9091, 0.074, 0.8026], ["O", 0.9272, 0.718, 0.8127], ["O", 0.0741, 0.1637, 0.7711], ["Y", 0.5053, 0.7004, 0.5161], ["O", 0.9123, 0.3895, 0.9686], ["O", 0.5942, 0.1388, 0.8344], ["Ti", 0.2359, 0.1575, 0.7778], ["Ti", 0.1382, 0.792, 0.912], ["O", 0.3954, 0.8948, 0.4715], ["O", 0.5705, 0.9886, 0.897], ["O", 0.6998, 0.0761, 0.5669], ["O", 0.5875, 0.8584, 0.7098], ["O", 0.3159, 0.6837, 0.4942], ["Y", 0.6015, 0.2406, 0.6277], ["O", 0.8767, 0.8545, 0.5501], ["O", 0.0101, 0.3398, 0.7144], ["Y", 0.6015, 0.6348, 0.8466], ["O", 0.0458, 0.6181, 0.7392], ["O", 0.5851, 0.5957, 0.7016], ["O", 0.8506, 0.2397, 0.7728], ["Y", 0.125, 0.4773, 0.688], ["O", 0.7186, 0.2486, 0.5033], ["Y", 0.7633, 0.9611, 0.5114], ["Y", 0.7046, 0.7276, 0.6716], ["Y", 0.9645, 0.7153, 0.5042], ["Y", 0.3299, 0.7505, 0.6197], ["Y", 0.7295, 0.4571, 0.5139], ["Y", 0.6379, 0.1558, 0.9089], ["Y", 0.8122, 0.2368, 0.6974], ["Ti", 0.4998, 0.4584, 0.5827], ["O", 0.6647, 0.7686, 0.7972], ["O", 0.3773, 0.4465, 0.4574], ["O", 0.5015, 0.0648, 0.7299], ["O", 0.4843, 0.3364, 0.8146], ["O", 0.0333, 0.8998, 0.9016], ["O", 0.4423, 0.1754, 0.6507], ["Y", 0.4609, 0.8605, 0.9164], ["O", 0.7122, 0.7631, 0.8829], ["Y", 0.015, 0.7599, 0.6721]]}, "structure_after_r2scan": {"lattice_angstrom": [[11.771, 0.0, 0.0], [0.0, 11.771, 0.0], [0.0, 0.0, 33.253]], "sites_fractional": [["Al", 0.9743, 0.9551, 0.469], ["In", 0.2952, 0.2845, 0.4409], ["Al", 0.9701, 0.4802, 0.443], ["In", 0.2884, 0.7625, 0.434], ["Al", 0.4918, 0.984, 0.451], ["In", 0.7722, 0.258, 0.442], ["Al", 0.4894, 0.5073, 0.4341], ["In", 0.725, 0.7034, 0.4447], ["As", 0.111, 0.3656, 0.4009], ["As", 0.3933, 0.1206, 0.4017], ["As", 0.1106, 0.8738, 0.4054], ["As", 0.3886, 0.626, 0.3865], ["As", 0.6131, 0.3655, 0.3997], ["As", 0.8995, 0.1124, 0.4051], ["As", 0.613, 0.8661, 0.4036], ["As", 0.8819, 0.6213, 0.397], ["Al", 0.9973, 0.2435, 0.3559], ["In", 0.245, 0.9985, 0.3575], ["Al", 0.0019, 0.7521, 0.3559], ["In", 0.2373, 0.4916, 0.3534], ["Al", 0.4999, 0.246, 0.3543], ["In", 0.7525, 0.0, 0.3587], ["Al", 0.5076, 0.7577, 0.3517], ["In", 0.7452, 0.4944, 0.3542], ["As", 0.1142, 0.125, 0.3097], ["As", 0.3858, 0.375, 0.3097], ["As", 0.1142, 0.625, 0.3097], ["As", 0.3858, 0.875, 0.3097], ["As", 0.6142, 0.125, 0.3097], ["As", 0.8858, 0.375, 0.3097], ["As", 0.6142, 0.625, 0.3097], ["As", 0.8858, 0.875, 0.3097], ["Al", 0.0, 0.0, 0.2655], ["In", 0.25, 0.25, 0.2655], ["Al", 0.0, 0.5, 0.2655], ["In", 0.25, 0.75, 0.2655], ["Al", 0.5, 0.0, 0.2655], ["In", 0.75, 0.25, 0.2655], ["Al", 0.5, 0.5, 0.2655], ["In", 0.75, 0.75, 0.2655], ["As", 0.1142, 0.375, 0.2212], ["As", 0.3858, 0.125, 0.2212], ["As", 0.1142, 0.875, 0.2212], ["As", 0.3858, 0.625, 0.2212], ["As", 0.6142, 0.375, 0.2212], ["As", 0.8858, 0.125, 0.2212], ["As", 0.6142, 0.875, 0.2212], ["As", 0.8858, 0.625, 0.2212], ["Al", 0.0, 0.25, 0.177], ["In", 0.25, 0.0, 0.177], ["Al", 0.0, 0.75, 0.177], ["In", 0.25, 0.5, 0.177], ["Al", 0.5, 0.25, 0.177], ["In", 0.75, 0.0, 0.177], ["Al", 0.5, 0.75, 0.177], ["In", 0.75, 0.5, 0.177], ["As", 0.1142, 0.125, 0.1327], ["As", 0.3858, 0.375, 0.1327], ["As", 0.1142, 0.625, 0.1327], ["As", 0.3858, 0.875, 0.1327], ["As", 0.6142, 0.125, 0.1327], ["As", 0.8858, 0.375, 0.1327], ["As", 0.6142, 0.625, 0.1327], ["As", 0.8858, 0.875, 0.1327], ["Al", 0.9936, 0.0076, 0.0868], ["In", 0.2458, 0.2516, 0.0883], ["Al", 0.0053, 0.4956, 0.0867], ["In", 0.2472, 0.7468, 0.0871], ["Al", 0.5029, 0.0007, 0.089], ["In", 0.7523, 0.2469, 0.0891], ["Al", 0.5017, 0.5027, 0.0886], ["In", 0.7515, 0.7497, 0.0862], ["As", 0.1138, 0.3677, 0.0392], ["As", 0.3916, 0.1325, 0.0456], ["As", 0.098, 0.8734, 0.042], ["As", 0.3896, 0.6247, 0.0422], ["As", 0.6144, 0.3721, 0.0464], ["As", 0.8856, 0.1369, 0.0394], ["As", 0.6192, 0.8877, 0.0423], ["As", 0.8913, 0.6197, 0.0418], ["Al", 0.985, 0.2637, 0.9866], ["In", 0.2729, 0.9754, 0.0134], ["Al", 0.9775, 0.759, 0.9928], ["In", 0.2844, 0.4649, 0.0011], ["Al", 0.5022, 0.2578, 0.9979], ["In", 0.7248, 0.0414, 0.9955], ["Al", 0.4816, 0.7776, 0.0021], ["In", 0.776, 0.4607, 0.0031], ["O", 0.0531, 0.5634, 0.4756], ["O", 0.1628, 0.538, 0.556], ["O", 0.4061, 0.349, 0.9744], ["O", 0.3955, 0.9108, 0.636], ["O", 0.1403, 0.6255, 0.6367], ["O", 0.5836, 0.036, 0.4882], ["Y", 0.2229, 0.5004, 0.4951], ["O", 0.7511, 0.6024, 0.6228], ["O", 0.3154, 0.1163, 0.8212], ["Y", 0.2633, 0.8626, 0.5217], ["O", 0.2594, 0.0314, 0.7395], ["O", 0.8819, 0.6072, 0.9124], ["O", 0.9422, 0.5553, 0.673], ["O", 0.7036, 0.0517, 0.6829], ["O", 0.8328, 0.9414, 0.8496], ["O", 0.6993, 0.505, 0.9497], ["O", 0.4606, 0.4004, 0.7245], ["Y", 0.0769, 0.0004, 0.7158], ["O", 0.4074, 0.8055, 0.5615], ["Y", 0.4002, 0.519, 0.6742], ["O", 0.8605, 0.8533, 0.4653], ["O", 0.526, 0.4054, 0.6324], ["O", 0.0241, 0.1711, 0.9496], ["Y", 0.8951, 0.764, 0.8718], ["O", 0.4842, 0.7776, 0.8553], ["O", 0.948, 0.6438, 0.567], ["Y", 0.2146, 0.4042, 0.5999], ["O", 0.4624, 0.1051, 0.5684], ["O", 0.1648, 0.7789, 0.5723], ["O", 0.9935, 0.418, 0.8768], ["Y", 0.7572, 0.7118, 0.5703], ["Ti", 0.6218, 0.4243, 0.7161], ["Y", 0.8029, 0.4242, 0.9018], ["Ti", 0.6363, 0.9781, 0.7248], ["O", 0.1686, 0.07, 0.6607], ["O", 0.6634, 0.4245, 0.7654], ["O", 0.3903, 0.5687, 0.6062], ["O", 0.9107, 0.4406, 0.7735], ["O", 0.289, 0.2636, 0.7541], ["Y", 0.6779, 0.3106, 0.8181], ["Y", 0.2196, 0.6898, 0.7417], ["Y", 0.4361, 0.2151, 0.7126], ["O", 0.4612, 0.234, 0.8915], ["O", 0.3684, 0.7891, 0.7603], ["Ti", 0.8792, 0.5234, 0.7244], ["O", 0.3785, 0.8699, 0.9813], ["O", 0.5976, 0.169, 0.9737], ["O", 0.78, 0.0542, 0.9371], ["Y", 0.3478, 0.4392, 0.778], ["O", 0.2008, 0.2216, 0.5938], ["O", 0.784, 0.6376, 0.7305], ["O", 0.2179, 0.3138, 0.8751], ["O", 0.5517, 0.7391, 0.9583], ["O", 0.7846, 0.2535, 0.6295], ["O", 0.2227, 0.0179, 0.5538], ["Y", 0.0469, 0.5273, 0.9299], ["Y", 0.0236, 0.9455, 0.564], ["O", 0.2653, 0.3959, 0.6597], ["O", 0.1425, 0.8265, 0.7038], ["Y", 0.8358, 0.9635, 0.6418], ["O", 0.9182, 0.0489, 0.5073], ["O", 0.8571, 0.8067, 0.9696], ["O", 0.7822, 0.6374, 0.5037], ["O", 0.6258, 0.8177, 0.5346], ["Y", 0.8507, 0.4432, 0.6256], ["O", 0.6166, 0.2664, 0.6973], ["O", 0.8418, 0.825, 0.6909], ["O", 0.3571, 0.7088, 0.6824], ["Y", 0.0467, 0.1893, 0.6368], ["Ti", 0.0783, 0.2962, 0.8575], ["O", 0.4193, 0.5452, 0.8784], ["Y", 0.2931, 0.1988, 0.5361], ["O", 0.5772, 0.551, 0.5498], ["O", 0.2057, 0.3083, 0.4953], ["O", 0.266, 0.5218, 0.7247], ["O", 0.8298, 0.3908, 0.5612], ["O", 0.8538, 0.408, 0.4638], ["O", 0.0939, 0.6605, 0.8786], ["O", 0.0367, 0.379, 0.6287], ["O", 0.6983, 0.4679, 0.8515], ["Y", 0.3781, 0.898, 0.7069], ["O", 0.0842, 0.7039, 0.9603], ["Y", 0.7301, 0.6909, 0.945], ["Ti", 0.4483, 0.1887, 0.8393], ["Ti", 0.0913, 0.6464, 0.5842], ["O", 0.7533, 0.2562, 0.8778], ["O", 0.4574, 0.5825, 0.7985], ["Ti", 0.5615, 0.1734, 0.5257], ["O", 0.2225, 0.4838, 0.9432], ["O", 0.0004, 0.1574, 0.8543], ["O", 0.5762, 0.5958, 0.4636], ["Y", 0.3299, 0.6739, 0.8456], ["Y", 0.5287, 0.6936, 0.754], ["O", 0.0729, 0.873, 0.5001], ["O", 0.6848, 0.8407, 0.6193], ["O", 0.9657, 0.9247, 0.7643], ["Y", 0.3051, 0.0718, 0.6187], ["O", 0.9434, 0.091, 0.5944], ["Y", 0.3593, 0.3931, 0.9089], ["O", 0.0909, 0.3505, 0.8049], ["O", 0.9846, 0.8614, 0.6247], ["O", 0.7831, 0.4177, 0.6947], ["O", 0.2781, 0.7988, 0.8971], ["Y", 0.0326, 0.5512, 0.8095], ["O", 0.2137, 0.5909, 0.802], ["O", 0.9362, 0.0905, 0.6814], ["Y", 0.8239, 0.2017, 0.5598], ["O", 0.7244, 0.9667, 0.7707], ["O", 0.3626, 0.3807, 0.5587], ["Y", 0.8316, 0.7935, 0.7654], ["Y", 0.9423, 0.0578, 0.9088], ["Y", 0.6424, 0.8996, 0.8408], ["O", 0.4452, 0.2164, 0.4968], ["O", 0.5862, 0.3089, 0.5622], ["Y", 0.5444, 0.9258, 0.5842], ["Ti", 0.9815, 0.296, 0.7656], ["Y", 0.9019, 0.0536, 0.8018], ["O", 0.9201, 0.6967, 0.8133], ["O", 0.0677, 0.143, 0.7694], ["Y", 0.4954, 0.692, 0.5162], ["O", 0.9157, 0.3867, 0.967], ["O", 0.5893, 0.1275, 0.8333], ["Ti", 0.2296, 0.1391, 0.7762], ["Ti", 0.1335, 0.7744, 0.9122], ["O", 0.3852, 0.8919, 0.4691], ["O", 0.5642, 0.9729, 0.8954], ["O", 0.6878, 0.0692, 0.5645], ["O", 0.5809, 0.8369, 0.71], ["O", 0.3071, 0.6788, 0.4926], ["Y", 0.5873, 0.2312, 0.6245], ["O", 0.8662, 0.8488, 0.5488], ["O", 0.0037, 0.3188, 0.7128], ["Y", 0.5924, 0.616, 0.8471], ["O", 0.0355, 0.6003, 0.7385], ["O", 0.5765, 0.5787, 0.7001], ["O", 0.8431, 0.2181, 0.7706], ["Y", 0.1129, 0.4627, 0.6874], ["O", 0.7096, 0.243, 0.5022], ["Y", 0.7499, 0.9524, 0.5106], ["Y", 0.6964, 0.7105, 0.6708], ["Y", 0.9535, 0.7133, 0.5014], ["Y", 0.3185, 0.7422, 0.6187], ["Y", 0.7216, 0.4454, 0.5151], ["Y", 0.6317, 0.1408, 0.9073], ["Y", 0.8007, 0.2181, 0.6967], ["Ti", 0.4862, 0.4519, 0.5815], ["O", 0.6574, 0.7467, 0.7973], ["O", 0.3723, 0.4427, 0.4566], ["O", 0.4993, 0.0428, 0.7318], ["O", 0.4756, 0.3185, 0.8122], ["O", 0.0317, 0.8849, 0.9018], ["O", 0.4328, 0.164, 0.6522], ["Y", 0.4542, 0.8459, 0.9159], ["O", 0.7074, 0.7465, 0.8821], ["Y", 0.0045, 0.7398, 0.6725]]}, "definitions": "The barrier for holes is the channel's valence edge less the insulator's, and that for electrons is the insulator's conduction edge less the channel's. By our own rule, the glass's valence edge passes over one filled level for every 20 anions, which in oxides usually puts it 0.2 to 0.7 eV under the highest, and with nitrogen can put it further. Its conduction edge passes over up to as many empty levels that are spread over fewer than ten atoms.", "run_times": ["r²SCAN and HSE06 on the channel's crystal in our DFT code (8 atoms): 322 s on 16 vCPUs (Intel Xeon).", "melt, quench and vibrations of the glass with PET-MAD, 6 runs (104 atoms): 2,164 to 2,673 s each on 4 vCPUs (AMD EPYC).", "r²SCAN relaxation of the glass in our DFT code, 6 runs (104 atoms): 203 to 1,506 s each on 16 vCPUs (AMD EPYC, Intel Xeon).", "levels of the glass in our DFT code, once with HSE06 and twice with dielectric-dependent PBE0, 6 runs (104 atoms): 273 to 730 s each on 16 vCPUs (AMD EPYC, Intel Xeon).", "melt and quench of the insulator on the channel with PET-MAD, 10 runs (243 atoms): 545 to 1,285 s each on 16 vCPUs (AMD EPYC, Intel Xeon).", "r²SCAN relaxation of the stack in our DFT code, 10 runs (243 atoms): 254 to 771 s each on 16 vCPUs (AMD EPYC, Intel Xeon)."]}